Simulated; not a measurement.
{"formula": "Ca2Ni5Cu5", "space_group": "Pmmm", "property": "magnetic ground state among collinear orders", "method": {"name": "r²SCAN", "program": "dft", "known_error": "On metals of V to Ni other than oxides and halides in our tests, it told rightly whether a magnet has a net moment or is an antiferromagnet in 82 of 96, made strong magnets' net moments 14% too large on average, and gave moments to 13 of 22 that have no magnetic order. Its competing phases and elements may have used any of our builds. Put on one zero, their energies agreed within 0.13 meV per atom in nine of ten, but about one magnetic run in fifty ended in another state."}, "notes": ["The moments are spins alone, and a site's is that within a sphere whose radius is about 0.4 of its atom's shortest bond.", "A label such as Ni1 counts that element's sites, in the structure's order.", "Plain r²SCAN's moments in the antiferromagnetic metals that we tested were about right where the measured ones are large, but 1 to 2 μB too high where those are about 2 μB or less. Plain r²SCAN also gives moments, small or large, to many metals that have no magnetic order."], "caution": "Some of these results are doubtful; see the notes after them.", "structure": {"cell": {"a": 3.95, "b": 4.911, "c": 8.592}, "sites": [["Ca", "1a", 0, 0, 0], ["Ca", "1g", 0, 0.5, 0.5], ["Ni", "1d", 0.5, 0, 0.5], ["Ni", "4v", 0.5, 0.2509, 0.2534], ["Cu", "1f", 0.5, 0.5, 0], ["Cu", "2q", 0, 0, 0.3328], ["Cu", "2r", 0, 0.5, 0.173]], "relaxed_in": "r²SCAN", "starting_structure": "a calculated one from the Open Quantum Materials Database"}, "values": {"magnetic_order": "antiferromagnetic", "kind_of_order_is_decided_in_this_method": false, "net_moment_μB_per_formula_unit": 0.0, "site_moments_μB": {"Ni1": [0.25, -0.25], "Ni2": [0.14, -0.14]}, "list_of_orders": [{"order": "the ground state's order (spins opposed in all of the Ni1–Ni1 pairs at 3.95 Å and all at 8.59 Å)", "energy_meV_per_magnetic_atom": -1.3}, {"order": "spins opposed in none of the Ni1–Ni1 pairs at 3.95 Å and all at 8.59 Å", "energy_meV_per_magnetic_atom": -0.9}, {"order": "spins opposed in all of the Ni1–Ni1 pairs at 3.95 Å and none at 8.59 Å", "energy_meV_per_magnetic_atom": -0.2}, {"order": "no moments", "energy_meV_per_magnetic_atom": -0.1}, {"order": "parallel spins", "energy_meV_per_magnetic_atom": 0}]}, "ground_state": {"method": "r²SCAN", "program": "dft", "energy_above_hull_meV_per_atom": 2}, "notes_on_the_results": {"notes": ["By their coarse meshes of k-points, the list's energies can be several meV off.", "The magnetic order is undecided, since the lowest states are too close to rank with confidence. One of them has a net moment of 0.7 μB per formula unit, and the values are for another. Spins are parallel out to 2.46 Å, and opposed in all of the Ni1–Ni1 pairs at 3.95 Å and in all of the Ni2–Ni2 pairs at 3.95 Å. DFT often gives a metal weak moments that the real one lacks, so this one's may not be real.", "This is the lowest state found from nine collinear starts. The list's distances and energies, per Ni, are from rougher runs with fewer k-points, on the structure relaxed from parallel spins. With the full k-points, and relaxed only where that promised a gain, this state lies 0.8 meV per Ni below parallel spins. Relaxing this order promised next to no gain, so its structure is the one to which the parallel start relaxed."]}}